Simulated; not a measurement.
{"series": "Guests put into the same voids of amorphous MoN, in which only the guest changes", "guest": "Sb", "host": "amorphous MoN", "what": "One extra Sb atom, put in turn into each cell's roomiest void and the roomiest that lies 4.5 Å or more from that, and the lowest way that was found out of the place in which it comes to rest. That can be the site of a host atom, which it has pushed away. These are single hops, often uphill or with neighbours moving too, and not a path across the film.", "method": "Plane-wave PAW DFT in our DFT code, in neutral cells at the host's own lattice, with a Gaussian smearing of 0.1 eV and no vibrational terms. r²SCAN relaxed the atoms to about 0.025 eV/Å, and ran climbing-image elastic bands to 0.06, at the one k-point (¼, ¼, ¼) and without the program's default test that a top has only one unstable direction. Its energies are single points with a search for lower electronic states, on a shifted 2×2×2 mesh, with a smooth cutoff centred on 510 eV, and are extrapolated to no smearing. PBEsol and RPBE have the same structures, scaled to the host's volume in that functional, with no relaxation or search of their own, so a very low barrier can come out negative. They start from r²SCAN's state, or for a foreign guest from V to Ni afresh, with a moment on it.", "search": "The learned potential PET-MAD-S 1.6 let the guest fall, up to six times, to any lower state that it found within 2 Å or behind a barrier under 0.3 eV. It then pulled it in up to 16 directions until it rested in a well 2 Å or more away, and relaxed up to six of those paths. r²SCAN ran up to four of the lowest. From r²SCAN's start, another learned potential then made bands to up to 32 points around the guest, and r²SCAN ran up to three of the lowest. Where r²SCAN met a lower start, both searches proposed again from there, for up to six rounds in all. r²SCAN's lowest band from the last start that moves the guest 1.8 Å or more is given, with any that ends in a well preferred. In 1 of the voids a like guest's result pointed to a much lower path or site, so its path, or its whole structure with this guest in its place, was tried too, with more rounds from any lower start. ", "definitions": "The solution energy is the cell's with the guest, less the host's and that of an atom of the guest's element. Where the host relaxed to a lower state once the guest was taken out, that state is the reference (host_settled_by_eV). The barrier is the path's top over its start, and the top over the element is the sum of those two. Any settling of the glass along the path counts in its top and end. Where the guest's resting place includes the chief moves of a still lower state, which the same cell reached once a guest was taken out in another run, that one is the reference (host_settled_in_another_run_by_eV). An element's reference is its crystal, relaxed in each functional: rhombohedral Sb. A rate is (kT/h) exp(−barrier/kT), with that prefactor assumed, for a guest that is already at the start. It ignores the hop back, and so is no rate of diffusion. Neighbours lie within 0.45 Å of the sum of the two covalent radii. Charges and volumes are Bader's, and are null where the program warned of unstable basins at or beside the guest, and for Be, whose charges proved erratic. Moments are Hirshfeld's, and in a host that is otherwise no magnet a small one on the cell alone may be an artefact. atoms_near lists those within 3.6 Å of the guest, by their x, y and z from it in Å. band is at the one k-point, and gives each image's distance of the guest from its start in Å, and its energy in eV. Of the other bands, an unfinished one was usually stopped as too high, so its top is no saddle, and one to no well ends under 0.05 eV below its top. band's_warnings are the program's own codes. estimated_change_at_a_relaxed_volume_eV comes from the pressures and the bulk modulus, and isn't included in any value.", "lab_check": "This missed its check. It rests on three loose measurements of Cu's activation energy, with a mark of 25% on average. The last probably includes the energy of solution, and our mean top over the element is 58% under it. We found no value that we could use for amorphous Ta–N, Ta–Si–N, Ti–Si–N, W–N or a carbide. In 32 scored cases in metallic glasses the same barrier was on average 53% off, and too low in all. So these single hops' barriers and rates shouldn't be taken for those of long-range diffusion. No solution energy was checked.", "known_errors": "Sites differ, so in nitrides and carbides a case's mean solution energy has a standard error of about 0.24 eV (34% of its typical size), and its mean barrier one of 0.23 eV (18%). In other hosts those are 0.16 eV (26%) and 0.18 eV (16%). A missed path leaves a barrier too high, and a missed site leaves a solution energy too high and usually its barrier too low. A settling of the glass that no run exposed counts as binding, and leaves a solution energy too low. The later rounds of the search lowered the first round's top by over 0.1 eV in 161 of 791 voids. In 5% of hops the motion across the top is chiefly the host's, so the barrier of the guest's own step may differ. In 15 cases, a search twice as hard from another seed moved 90 solution energies by a mean of 0.24 eV (31% of their mean size): 22 down and 14 up by over 0.1 eV, and at worst by 2.0. It moved 88 barriers by a mean of 0.29 eV (22% of their mean size): 22 down and 24 up by over 0.1 eV, and at worst by 2.5. It moved those 15 cases' mean barriers by a mean of 0.16 eV (12% of their mean size). Going from the one k-point to the mesh moved 1309 barriers of voids and vacancies by a mean of 0.05 eV (5% of their mean size), and a 3×3×3 mesh then moved 16 voids' barriers by a mean of 0.02 eV (1% of their mean size). VASP's r²SCAN, on the same structures, differed from 23 barriers by a mean of 0.005 eV (0.5% of their mean size). The test of a top's order left 13 voids' barriers unchanged, 12 of them in metallic glasses. Three more, in trial cells of nitrides, gave no comparison, as the repeat found a lower start. No larger cell was tried.", "the_host": {"cells": "3 periodic cells with no surface, chosen from four or five for a low energy and no strong Bragg peak, though so small a cell can be partly ordered or demixed. Learned potentials quenched them from the melt (NEP89, under 1 GPa, at about 400 K/ps; PET-MAD-S 1.6 at about 200 K/ps), with springs to keep hot anions from pairing. The learned PET-MAD-S 1.6 annealed each briefly and kept whichever of 430 or more local disturbances, swaps of unlike atoms among them, lowered it, and r²SCAN relaxed it to about zero stress. Such a glass can still settle further, and a deposited film can be more porous, less pure or crystalline.", "atoms_in_a_cell": {"Mo": 56, "N": 56}, "in_r²SCAN_without_spin": {"density_g_cm3": 7.95, "one_cell's_rough_bulk_modulus_GPa": 240, "states_at_the_Fermi_level_per_eV_and_atom": 0.39, "mean_Bader_charges_e": {"Mo": 1.4, "N": -1.4}}}, "over_the_voids": {"solution_energy_eV": {"count": 6, "r²SCAN's_range": [1.16, 2.43], "r²SCAN's_standard_error": 0.2, "methods'_agreement_beyond_0.05_eV": {"on_each_member's_sign": {"agree": 6, "disagree": 0}, "on_each_pair's_order": {"agree": 13, "disagree": 1, "too_close_to_tell": 1}}}, "barrier_eV": {"count": 6, "r²SCAN's_range": [0.51, 3.59], "r²SCAN's_standard_error": 0.51, "methods'_agreement_beyond_0.05_eV": {"on_each_member's_sign": {"agree": 6, "disagree": 0}, "on_each_pair's_order": {"agree": 13, "disagree": 1, "too_close_to_tell": 1}}}, "top_over_the_element_eV": {"count": 6, "r²SCAN's_range": [2.81], "r²SCAN's_standard_error": 0.34, "methods'_agreement_beyond_0.05_eV": {"on_each_member's_sign": {"agree": 6, "disagree": 0}, "on_each_pair's_order": {"agree": 12, "disagree": 3}}}}, "voids": [{"cell": 1, "solution_energy_eV": {"PBEsol": 1.14, "RPBE": 2.02}, "end_over_start_eV": {"PBEsol": 1.78}, "log10_of_the_hop's_rate_per_s": {"100 °C": {"r²SCAN": -12.3, "PBEsol": -12.3, "RPBE": -14.1, "spread": 1.8}, "400 °C": {"r²SCAN": -0.8, "PBEsol": -0.8, "RPBE": -1.8, "spread": 1.0}}, "in_r²SCAN": {"start's_distance_from_the_void_Å": 1.7, "at_the_start": {"neighbours": {"Mo": {"count": 7, "shortest_Å": 2.62, "mean_Å": 2.94}, "N": {"count": 2, "shortest_Å": 2.17, "mean_Å": 2.36}}, "charge_e": 0.31, "volume_Å³": 20.8, "moment_μB": 0.0}, "host_atoms_displaced_over_1_Å_at_the_start": {"Mo": 1, "N": 2}, "rise_in_the_cell's_pressure_on_insertion_GPa": 1.76, "estimated_change_at_a_relaxed_volume_eV": {"solution_energy": -0.06, "barrier": 0.04}, "at_the_top": {"neighbours": {"Mo": {"count": 7, "shortest_Å": 2.65, "mean_Å": 2.94}, "N": {"count": 1, "shortest_Å": 2.1, "mean_Å": 2.1}}, "charge_e": 0.38, "volume_Å³": 20.8, "moment_μB": 0.0}, "moving_most_across_the_top": "N, 3.0 Å from the guest", "at_the_end": {"neighbours": {"Mo": {"count": 7, "shortest_Å": 2.72, "mean_Å": 2.97}, "N": {"count": 1, "shortest_Å": 2.12, "mean_Å": 2.12}}, "charge_e": 0.4, "volume_Å³": 20.8, "moment_μB": 0.0}, "jump_Å": 2.72, "neighbours_left_behind": 6, "other_atoms_that_moved_over_1_Å": ["N 1.4", "Mo 1.4", "N 1.0"], "band": [[0.0, 0.0], [0.1, 0.58], [0.3, 0.46], [0.4, 0.74], [0.5, 0.81], [1.6, 1.47], [1.8, 1.28], [1.9, 1.48], [2.5, 1.75], [2.6, 1.98], [2.7, 1.85]], "other_bands'_tops_eV": ["2.04", "2.29 (unfinished)"], "proposed_paths_that_gave_no_band": 2, "moved_with_spin": false, "rise_in_the_cell's_pressure_from_start_to_top_GPa": -0.82}}, {"cell": 1, "solution_energy_eV": {"r²SCAN": 2.3, "PBEsol": 1.83, "RPBE": 2.28}, "barrier_eV": {"r²SCAN": 0.51, "PBEsol": 0.48, "RPBE": 0.55}, "top_over_the_element_eV": {"r²SCAN": 2.81, "PBEsol": 2.31, "RPBE": 2.83}, "end_over_start_eV": {"r²SCAN": 0.07, "PBEsol": 0.1, "RPBE": 0.03}, "log10_of_the_hop's_rate_per_s": {"100 °C": {"r²SCAN": 6.0, "PBEsol": 6.5, "RPBE": 5.4, "spread": 1.1}, "400 °C": {"r²SCAN": 9.3, "PBEsol": 9.6, "RPBE": 9.0, "spread": 0.6}}, "in_r²SCAN": {"start's_distance_from_the_void_Å": 0.9, "at_the_start": {"neighbours": {"Mo": {"count": 7, "shortest_Å": 2.58, "mean_Å": 2.91}}, "charge_e": 0.21, "volume_Å³": 20.3, "moment_μB": 0.0}, "host_atoms_displaced_over_1_Å_at_the_start": {"N": 1}, "rise_in_the_cell's_pressure_on_insertion_GPa": 3.58, "estimated_change_at_a_relaxed_volume_eV": {"solution_energy": -0.23, "barrier": 0.04}, "at_the_top": {"neighbours": {"Mo": {"count": 7, "shortest_Å": 2.66, "mean_Å": 2.86}, "N": {"count": 1, "shortest_Å": 2.26, "mean_Å": 2.26}}, "charge_e": 0.16, "volume_Å³": 21.6, "moment_μB": 0.0}, "moving_most_across_the_top": "the guest", "at_the_end": {"neighbours": {"Mo": {"count": 6, "shortest_Å": 2.69, "mean_Å": 2.86}, "N": {"count": 2, "shortest_Å": 2.18, "mean_Å": 2.24}}, "charge_e": 0.39, "volume_Å³": 21.1, "moment_μB": 0.0}, "jump_Å": 2.26, "neighbours_left_behind": 3, "other_atoms_that_moved_over_1_Å": [], "band": [[0.0, 0.0], [0.2, 0.16], [0.9, 0.39], [1.5, 0.58], [2.0, 0.41], [2.2, 0.31], [2.3, 0.09]], "other_bands'_tops_eV": ["0.58", "0.58", "2.52 (unfinished)"], "moved_with_spin": false, "rise_in_the_cell's_pressure_from_start_to_top_GPa": -0.34}}, {"cell": 2, "took_the_site_of_a_host_atom": "N", "doubts": ["Some of these results are doubtful; see the notes after them."], "solution_energy_eV": {"r²SCAN": 1.16, "PBEsol": 0.56, "RPBE": 1.33}, "barrier_eV": {"r²SCAN": 3.59, "PBEsol": 3.67, "RPBE": 3.27}, "top_over_the_element_eV": {"r²SCAN": 4.75, "PBEsol": 4.24, "RPBE": 4.6}, "end_over_start_eV": {"r²SCAN": 3.56, "PBEsol": 3.33, "RPBE": 3.07}, "log10_of_the_hop's_rate_per_s": {"100 °C": {"r²SCAN": -35.6, "PBEsol": -36.7, "RPBE": -31.3, "spread": 5.4}, "400 °C": {"r²SCAN": -13.7, "PBEsol": -14.4, "RPBE": -11.3, "spread": 3.1}}, "in_r²SCAN": {"start's_distance_from_the_void_Å": 2.2, "at_the_start": {"neighbours": {"Mo": {"count": 7, "shortest_Å": 2.66, "mean_Å": 2.95}}, "charge_e": -0.31, "volume_Å³": 24.5, "moment_μB": 0.0}, "host_atoms_displaced_over_1_Å_at_the_start": {"Mo": 3, "N": 1}, "rise_in_the_cell's_pressure_on_insertion_GPa": 3.44, "estimated_change_at_a_relaxed_volume_eV": {"solution_energy": -0.19, "barrier": -0.45}, "at_the_top": {"neighbours": {"Mo": {"count": 6, "shortest_Å": 2.49, "mean_Å": 2.75}}, "charge_e": -0.15, "volume_Å³": 23.7, "moment_μB": 0.0, "atoms_near": "Mo -1.43 1.93 -0.65; Mo 2.41 -0.59 -0.84; Mo 0.15 -2.53 -0.75; N 1.53 -2.08 0.75; Mo -0.35 0.88 2.62; Mo 2.03 -0.46 1.96; N -2.51 1.01 0.96; N -1.44 -2.50 0.51; N 0.29 2.56 -1.65; Mo -0.12 -2.27 2.11; N -0.21 2.67 1.61; N 1.45 -1.79 -2.25; N -1.28 -0.84 2.90; N 2.47 1.14 -1.98"}, "moving_most_across_the_top": "the guest", "at_the_end": {"neighbours": {"Mo": {"count": 6, "shortest_Å": 2.58, "mean_Å": 2.71}}, "charge_e": -0.2, "volume_Å³": 22.3, "moment_μB": 0.0}, "jump_Å": 3.01, "neighbours_left_behind": 5, "other_atoms_that_moved_over_1_Å": ["N 1.4", "Mo 1.3"], "band": [[0.0, 0.0], [0.1, 0.39], [0.1, 0.52], [0.2, 1.25], [0.4, 1.96], [1.2, 2.81], [2.0, 3.4], [2.5, 3.73], [2.8, 3.58], [3.0, 3.47], [3.0, 3.54]], "band's_warnings": ["neb_end_point"], "other_bands'_tops_eV": ["4.23 (unfinished)", "4.44 (unfinished)", "5.05 (unfinished)", "5.83 (unfinished)", "6.12 (unfinished)", "6.46 (unfinished)"], "moved_with_spin": false, "rise_in_the_cell's_pressure_from_start_to_top_GPa": 2.81}, "notes_on_the_results": {"doubts": ["The end lies under 0.05 eV below the top, on the band or in the single points, so the guest may fall straight back."]}}, {"cell": 2, "solution_energy_eV": {"r²SCAN": 1.55, "PBEsol": 0.83, "RPBE": 1.57}, "log10_of_the_hop's_rate_per_s": {"100 °C": {"r²SCAN": -34.9, "PBEsol": -38.7, "RPBE": -33.5, "spread": 5.2}, "400 °C": {"r²SCAN": -13.3, "PBEsol": -15.5, "RPBE": -12.6, "spread": 2.9}}, "host_settled_in_another_run_by_eV": {"r²SCAN": 0.24}, "in_r²SCAN": {"start's_distance_from_the_void_Å": 1.8, "at_the_start": {"neighbours": {"Mo": {"count": 7, "shortest_Å": 2.57, "mean_Å": 2.86}}, "charge_e": -0.28, "volume_Å³": 22.7, "moment_μB": 0.0, "cell's_moment_μB": 0.8}, "host_atoms_displaced_over_1_Å_at_the_start": {"Mo": 1, "N": 1}, "rise_in_the_cell's_pressure_on_insertion_GPa": 3.5, "estimated_change_at_a_relaxed_volume_eV": {"solution_energy": -0.15, "barrier": -0.18}, "at_the_top": {"neighbours": {"Mo": {"count": 6, "shortest_Å": 2.63, "mean_Å": 2.79}, "N": {"count": 1, "shortest_Å": 2.44, "mean_Å": 2.44}}, "charge_e": -0.03, "volume_Å³": 21.4, "moment_μB": 0.0, "atoms_near": "N 0.47 -2.36 0.42; Mo 1.66 -1.66 -1.18; Mo -2.55 0.63 -0.33; Mo 0.55 2.44 -0.93; Mo 1.13 -1.33 2.08; Mo -1.83 -1.83 0.96; N -1.83 1.66 1.38; N 1.39 1.09 -2.30; N 2.63 -1.22 0.64; N 0.02 0.10 2.99; N -2.18 0.60 -2.32; N 0.37 3.19 0.92; Mo 0.03 2.11 2.60; Mo -0.32 0.83 -3.31; N -3.14 -1.31 -0.45; N 0.29 -2.72 -2.11"}, "moving_most_across_the_top": "N, 2.4 Å from the guest", "at_the_end": {"neighbours": {"Mo": {"count": 5, "shortest_Å": 2.56, "mean_Å": 2.63}}, "charge_e": 0.01, "volume_Å³": 20.2, "moment_μB": 0.0}, "jump_Å": 2.61, "neighbours_left_behind": 4, "other_atoms_that_moved_over_1_Å": ["N 2.0", "N 2.0", "N 1.6", "N 1.0"], "band": [[0.0, 0.0], [0.2, 0.29], [0.2, 0.73], [0.4, 1.42], [0.9, 1.58], [1.8, 2.74], [2.5, 3.31], [2.8, 2.05], [3.0, 1.26], [2.7, 1.93], [2.6, 1.87]], "band_ended_unconverged_with_forces_eV_Å": {"at_its_top": 0.024, "largest": 0.198}, "other_bands'_tops_eV": ["3.98", "4.04", "1.69 (to no well)"], "proposed_paths_that_gave_no_band": 1, "moved_with_spin": false, "rise_in_the_cell's_pressure_from_start_to_top_GPa": 1.45}}, {"cell": 3, "solution_energy_eV": {"r²SCAN": 2.22, "PBEsol": 1.74, "RPBE": 2.39}, "barrier_eV": {"r²SCAN": 1.38, "PBEsol": 1.47, "RPBE": 1.49}, "top_over_the_element_eV": {"r²SCAN": 3.6, "PBEsol": 3.21}, "end_over_start_eV": {"r²SCAN": 1.22, "PBEsol": 1.38, "RPBE": 1.39}, "log10_of_the_hop's_rate_per_s": {"100 °C": {"r²SCAN": -5.8, "PBEsol": -7.0, "RPBE": -7.3, "spread": 1.5}, "400 °C": {"r²SCAN": 2.8, "PBEsol": 2.1, "RPBE": 2.0, "spread": 0.8}}, "host_settled_in_another_run_by_eV": {"r²SCAN": 0.31}, "in_r²SCAN": {"start's_distance_from_the_void_Å": 1.0, "at_the_start": {"neighbours": {"Mo": {"count": 8, "shortest_Å": 2.7, "mean_Å": 2.93}, "N": {"count": 1, "shortest_Å": 2.45, "mean_Å": 2.45}}, "charge_e": 0.04, "volume_Å³": 20.6, "moment_μB": 0.0, "cell's_moment_μB": 0.1}, "host_atoms_displaced_over_1_Å_at_the_start": {"Mo": 1, "N": 4}, "rise_in_the_cell's_pressure_on_insertion_GPa": 2.45, "estimated_change_at_a_relaxed_volume_eV": {"solution_energy": -0.17, "barrier": -0.08}, "at_the_top": {"neighbours": {"Mo": {"count": 5, "shortest_Å": 2.62, "mean_Å": 2.98}, "N": {"count": 1, "shortest_Å": 2.01, "mean_Å": 2.01}}, "charge_e": 0.34, "volume_Å³": 22.7, "moment_μB": 0.0, "cell's_moment_μB": 0.9, "atoms_near": "N 1.98 0.09 -0.32; Mo 1.45 -1.61 -1.47; Mo -2.53 0.42 0.92; N -2.51 -1.39 0.02; Mo -0.16 0.78 2.78; N -1.48 1.96 1.74; N -1.58 -0.76 2.54; N -2.81 1.44 -0.81; Mo 0.88 0.79 -3.08; N 1.74 2.77 0.68; N -0.16 -2.86 -1.73; Mo 1.26 -1.93 2.44; Mo -1.85 1.20 -2.57; N 1.96 -2.76 0.54; N 2.52 -0.40 2.36; N -2.29 -0.84 -2.50; Mo 2.92 1.81 -0.73; Mo 3.27 -1.17 0.61"}, "moving_most_across_the_top": "the guest", "at_the_end": {"neighbours": {"Mo": {"count": 6, "shortest_Å": 2.67, "mean_Å": 2.93}, "N": {"count": 1, "shortest_Å": 2.03, "mean_Å": 2.03}}, "charge_e": 0.33, "volume_Å³": 21.9, "moment_μB": 0.0, "cell's_moment_μB": 1.1}, "jump_Å": 2.45, "neighbours_left_behind": 6, "other_atoms_that_moved_over_1_Å": ["N 1.6", "Mo 1.6"], "band": [[0.0, 0.0], [0.1, 0.47], [0.1, 0.83], [0.1, 0.31], [0.2, 0.41], [0.2, 0.41], [0.4, 0.45], [1.1, 0.93], [1.2, 1.2], [1.9, 1.49], [2.5, 1.29]], "other_bands'_tops_eV": ["1.73", "2.67 (unfinished)", "3.34 (unfinished)"], "proposed_paths_that_gave_no_band": 1, "moved_with_spin": false, "rise_in_the_cell's_pressure_from_start_to_top_GPa": 0.66}}, {"cell": 3, "solution_energy_eV": {"r²SCAN": 2.43, "PBEsol": 1.84, "RPBE": 2.57}, "barrier_eV": {"r²SCAN": 1.34, "PBEsol": 1.3, "RPBE": 1.1}, "top_over_the_element_eV": {"r²SCAN": 3.77, "PBEsol": 3.14, "RPBE": 3.66}, "end_over_start_eV": {"r²SCAN": 1.12, "PBEsol": 1.01, "RPBE": 0.79}, "log10_of_the_hop's_rate_per_s": {"100 °C": {"r²SCAN": -5.2, "PBEsol": -4.6, "RPBE": -1.9, "spread": 3.3}, "400 °C": {"r²SCAN": 3.1, "PBEsol": 3.4, "RPBE": 4.9, "spread": 1.8}}, "host_settled_in_another_run_by_eV": {"r²SCAN": 0.31}, "in_r²SCAN": {"start's_distance_from_the_void_Å": 1.2, "at_the_start": {"neighbours": {"Mo": {"count": 7, "shortest_Å": 2.68, "mean_Å": 3.02}, "N": {"count": 2, "shortest_Å": 2.17, "mean_Å": 2.35}}, "charge_e": 0.49, "volume_Å³": 19.9, "moment_μB": 0.0, "cell's_moment_μB": 0.3}, "host_atoms_displaced_over_1_Å_at_the_start": {"Mo": 2, "N": 4}, "rise_in_the_cell's_pressure_on_insertion_GPa": 3.42, "estimated_change_at_a_relaxed_volume_eV": {"solution_energy": -0.3, "barrier": -0.37}, "at_the_top": {"neighbours": {"Mo": {"count": 5, "shortest_Å": 2.5, "mean_Å": 2.81}}, "charge_e": -0.14, "volume_Å³": 24.6, "moment_μB": 0.0}, "moving_most_across_the_top": "the guest", "at_the_end": {"neighbours": {"Mo": {"count": 6, "shortest_Å": 2.63, "mean_Å": 2.82}, "N": {"count": 1, "shortest_Å": 2.43, "mean_Å": 2.43}}, "charge_e": 0.36, "volume_Å³": 20.2, "moment_μB": 0.0}, "jump_Å": 2.59, "neighbours_left_behind": 7, "other_atoms_that_moved_over_1_Å": [], "band": [[0.0, 0.0], [0.1, 0.32], [0.5, 0.68], [1.0, 1.22], [1.8, 1.39], [2.3, 1.21], [2.4, 1.07], [2.5, 0.8], [2.5, 0.99], [2.6, 1.13]], "band's_warnings": ["neb_end_point"], "other_bands'_tops_eV": ["1.40", "1.45", "2.38 (unfinished)", "2.76 (unfinished)"], "moved_with_spin": false, "rise_in_the_cell's_pressure_from_start_to_top_GPa": 2.06}}], "run_times": ["a search for paths on the learned potential PET-MAD-S 1.6 (113 atoms): 3,914 s on 16 vCPUs (Intel Xeon).", "r²SCAN relaxations and elastic bands in our DFT code, for a guest in a void, 20 runs (113 atoms): 34 to 140 s each on one H100.", "searches for saddles and their ends with a learned potential, and not DFT, 9 runs (113 atoms): 25 to 115 s each on one shared H100.", "a search for paths on the learned potential PET-MAD-S 1.6, 5 runs (113 atoms): 1,619 to 3,287 s each on 4 vCPUs (AMD EPYC).", "searches for lower electronic states, and single points in r²SCAN, PBEsol and RPBE, in our DFT code, 7 runs (112 to 113 atoms): 51 to 163 s each on one H100.", "r²SCAN relaxation of an element's crystal in our DFT code (2 atoms): 18 s on 8 vCPUs (AMD EPYC).", "PBEsol relaxation of an element's crystal in our DFT code (2 atoms): 12 s on 8 vCPUs (AMD EPYC).", "RPBE relaxation of an element's crystal in our DFT code (2 atoms): 16 s on 8 vCPUs (AMD EPYC).", "searches for lower electronic states, and single points in r²SCAN, PBEsol and RPBE, in our DFT code, 2 runs (112 atoms): 28 to 36 s each on one H200."]}